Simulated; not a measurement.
{"formula": "LaZn", "space_group": "Pnma", "property": "Bader charges", "method": {"name": "r²SCAN, with Bader's analysis of the density", "program": "our DFT code", "known_error": "In our tests on over 100 crystals, our DFT code's and VASP's mean charges of an element differed by 0.01 e in the median, and by about 0.3 e at most, in perchlorates, where our DFT code's match a calculation with all the electrons."}, "notes": ["A Bader charge is not an oxidation state: in a salt it's usually smaller, and in an alloy it also counts how the atoms share the space.", "Our own script averages the atoms' charges, and gives any maximum of the density on a bond between two like atoms of a non-metal or metalloid to those atoms.", "Electrons between the atoms, as in an electride, count as an atom's unless the density has a maximum there."], "values": {"mean_charges_e": {"La": 0.98, "Zn": -0.98}, "mean_basin_volumes_Å3": {"La": 27.1, "Zn": 25.5}}, "structure": {"cell": {"a": 6.793, "b": 4.7, "c": 6.599}, "sites": [["La", "4c", 0.1413, 0.25, 0.1392], ["Zn", "4c", 0.0567, 0.25, 0.606]], "relaxed_in": "r²SCAN", "starting_structure": "a calculated one from the Open Quantum Materials Database"}, "ground_state": {"method": "r²SCAN", "program": "our DFT code", "energy_above_hull_meV_per_atom": 31, "magnetic_order": "none"}, "notes_on_the_results": {"notes": ["The remaining notes are on the crystal's structure and ground state.", "The crystal lies 31 meV per atom above another structure of this formula, a measured one (COD 9008827) in space group Pm-3m."]}, "run_times": {"this_property": ["Our DFT code, r²SCAN single point with Bader charges (8 atoms, 432 k-points): 61 s on 4 vCPUs (Intel Xeon)."]}}